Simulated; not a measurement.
{"formula": "Cs3Pb2Br3Cl4", "space_group": "Immm", "property": "relaxed structure and formation energy", "method": {"name": "r²SCAN+rVV10", "program": "dft"}, "notes": ["A learned potential took the relaxation's first steps, and DFT finished it. No distortion of lower symmetry was looked for, except any that an order of spins or orbitals brings, so the crystal may be unstable against one.", "The values with spin–orbit coupling rest on a further run, with no atom moved. All the others leave it out. In our tests on four compounds of Pb, formation energies lay 0.12 eV per atom below measured enthalpies on average without the coupling, and 0.03 below with it.", "The hull is built from a list of measured and predicted phases of these elements, in the same method. Most of those were relaxed by a learned potential and then loosely by DFT, which in a few left the potential's cell as it was.", "Without spin–orbit coupling, which lowers free atoms of Tl, Pb, Bi and Po, the cohesive energy is too high.", "A label such as Cs1 counts that element's sites, in the structure's order.", "The formation energy is relative to bcc Cs, fcc Pb, solid Br₂ and Cl₂ molecules.", "Our list of phases has no other structure of this formula, so none was compared.", "Without spin–orbit coupling, the gap in r²SCAN+rVV10 of a halide of Tl or Pb is typically about 10% too narrow.", "With spin–orbit coupling a gap in r²SCAN+rVV10 is usually too narrow, so it needn't be nearer the real one than the gap without."], "structure": {"cell": {"a": 5.622, "b": 5.856, "c": 28.817}, "sites": [["Cs", "2a", 0, 0, 0], ["Cs", "4i", 0, 0, 0.1819], ["Pb", "4i", 0, 0, 0.3952], ["Br", "2c", 0.5, 0.5, 0], ["Br", "4j", 0.5, 0, 0.0958], ["Cl", "4i", 0, 0, 0.2985], ["Cl", "4j", 0.5, 0, 0.3968]], "relaxed_in": "r²SCAN+rVV10", "before_relaxation": {"source": "a calculated one from the Alexandria database", "space_group": "Immm", "cell": {"a": 5.731, "b": 5.994, "c": 29.407}, "sites": [["Cs", "2a", 0, 0, 0], ["Cs", "4i", 0, 0, 0.1835], ["Pb", "4i", 0, 0, 0.395], ["Br", "2c", 0.5, 0.5, 0], ["Br", "4j", 0.5, 0, 0.098], ["Cl", "4i", 0, 0, 0.2995], ["Cl", "4j", 0.5, 0, 0.3939]]}}, "values": {"formation_energy_eV_per_atom": -1.741, "energy_above_hull_meV_per_atom": 38, "cohesive_energy_eV_per_atom": 3.26, "band_gap_eV": 2.44, "gap_is_direct": true, "least_direct_gap_eV": 2.44, "density_g_per_cm3": 4.18, "volume_Å3_per_atom": 39.53, "magnetic_order": "none", "formation_energy_with_spin_orbit_eV_per_atom": -1.694, "band_gap_with_spin_orbit_eV": 1.53, "least_direct_gap_with_spin_orbit_eV": 1.53, "dimensions_of_bonding": 3, "is_polar": false, "nearest_neighbours_Å": {"Pb–Cl": 2.79, "Pb–Br": 2.94, "Cs–Cl": 3.36, "Cs–Br": 3.75}, "neighbours": {"Cs1": "8 Br (4 at 3.94 and 4 at 4.06 Å) and 4 Cl at 4.17 Å [CsBr₈Cl₄ cuboctahedron]", "Cs2": "7 Cl (1 at 3.36, 2 at 3.70 and 4 at 4.10 Å) and 2 Br at 3.75 Å", "Pb": "3 Cl (1 at 2.79 and 2 at 2.81 Å) and 3 Br (2 at 2.94 and 1 at 3.02 Å) [PbCl₃Br₃ octahedron, angles 85 to 95°]", "Br1 and Br2": "2 Pb at 2.94 to 3.02 Å (170 to 180° apart) and 4 Cs at 3.75 to 4.06 Å", "Cl1": "1 Pb at 2.79 Å and 5 Cs (1 at 3.36 and 4 at 4.10 Å)", "Cl2": "2 Pb at 2.81 Å (178° apart) and 4 Cs (2 at 3.70 and 2 at 4.17 Å)"}, "lowest_mixture_of_other_formulas": [{"formula": "CsPb2Cl5", "space_group": "I4/mcm", "share_of_atoms": 0.533, "formation_energy_eV_per_atom": -1.71, "structure_is_from": "the Materials Project"}, {"formula": "Cs4PbBr6", "space_group": "R-3c", "share_of_atoms": 0.367, "formation_energy_eV_per_atom": -1.802, "structure_is_from": "the Materials Project"}, {"formula": "CsBr", "space_group": "Pm-3m", "share_of_atoms": 0.1, "formation_energy_eV_per_atom": -2.06, "structure_is_from": "the Materials Project"}], "energy_above_that_mixture_meV_per_atom": 38}, "notes_on_the_results": {"notes": ["Through its 3 Br and 3 Cl, Pb shares corners with 5 Pb (Pb–Cl/Br–Pb 170 to 180°). That count leaves out Cs.", "No moments survive from a start with parallel spins.", "The band gap is direct, at the zone-boundary point k = (0.5, 0.5, 0). Here k is in the reciprocal axes of the conventional cell."], "on_the_method": {"known_error": "On compounds with a large volume per atom in our tests, it missed measured formation enthalpies by 0.06 eV per atom and volumes by 1.7% on average. Its competing phases and elements may have used any of our builds. Put on one zero, their energies agreed within 0.13 meV per atom in nine of ten, but about one magnetic run in fifty ended in another state."}}, "run_times": {"relaxation_and_ground_state": ["The learned potential PET-MAD, first guess at the structure, which DFT may not use (12 atoms): 11 s on 4 vCPUs (AMD EPYC).", "r²SCAN+rVV10 single point, 2 runs (12 atoms): 10 s (24 k-points) and 20 s (25 k-points, spin-polarised) on 4 vCPUs (Intel Xeon).", "r²SCAN+rVV10 relaxation, 2 runs (12 atoms): 9 s (80 k-points, 2 steps) and 11 s (25 k-points, 8 steps) on 16 vCPUs (Intel Xeon).", "r²SCAN+rVV10 single point with band energies (12 atoms, 25 k-points, bands at 42 k-points): 9 s on 16 vCPUs (Intel Xeon).", "r²SCAN+rVV10 single point with band energies (12 atoms, 25 k-points, bands at 10 k-points): 17 s on 4 vCPUs (Intel Xeon).", "r²SCAN+rVV10+SOC single point with band energies, 2 runs (12 atoms, 24 k-points): 11 s (bands at 10 k-points) and 27 s (with a search for the band edges over many further k-points) on 16 vCPUs (Intel Xeon).", "Together these used 22 vCPU-minutes."]}}